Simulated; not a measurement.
{"material": "amorphous Si₁O₁.₇₁N₀.₁₉ on SiGe₃", "family": "amorphous insulators on silicon, germanium and other cubic channels", "design": {"channel": "SiGe3", "host": "Si", "guest": null, "share": 0.1, "nitrogen": 0.1}, "what": "one periodic stack of amorphous Si₁O₁.₇₁N₀.₁₉ and SiGe₃(001), with two interfaces", "formula": "Ge64N10O97Si72", "method": "A stack is periodic, with two abrupt interfaces on SiGe₃(001), and has no native oxide, interlayer, hydrogen or fixed charge. The insulator has just enough extra anions to take the electrons of the faces' cut bonds. The channel is an unstrained, ordered cell of eight atoms, and not a random alloy. The insulator was melted and quenched between the faces by the learned potential PET-MAD, with every mass set to 25 u, under restraints that keep the channel whole, its back bonds free of anions, the anions apart and the film unpolarised. Then r²SCAN relaxed it for up to about eight steps at one k-point, with the channel's inner planes held, and lined up the two sides by the potentials at their atoms. The insulator's edges are medians over 6 cells of the glass alone, which PET-MAD quenched and r²SCAN relaxed. They are from PBE0 with 1/ε∞ of exact exchange, in one snapshot of PET-MAD's zero-point and 300 K vibrations. The channel's edges are HSE06's at r²SCAN's lattice, with the valence edge raised as spin–orbit coupling raises r²SCAN's. The code is our DFT code, but for the channel's lattice and spin–orbit shift and the glass's ε∞, which are VASP's.", "check_against_measurements": {"summary": "This method failed its check, against internal photoemission from one group on 12 channels and photoemission from seven groups on silicon. Between channels, a change in the insulator's conduction edge over the channel's valence edge was 0.68 eV off (root mean square), where 0.5 was allowed and predicting no change gives 0.70. A change of insulator was 0.69 eV off for electrons, against 0.64, and 0.87 for holes, against 0.92. Without silica, both were about twice as far off as predicting no change. Against internal photoemission, the conduction edges of insulators other than silica lay 0.5 eV too low on silicon, on average, and 0.5 eV too high on germanium. Barriers for holes were 0.7 eV too high on average, and Al₂O₃'s and HfO₂'s on silicon 0.9 to 2.3 eV too high. Nine of the alloy channels weren't compared, SiGe among them. The channel's gap, which the barrier for electrons subtracts, is unchecked, as are the density, the permittivity and the bonds.", "properties": {}}, "caveats": ["The potential feels no long-range field, and it sets where the ions near the interface end up, and so the interface's dipole. Melting eight pairs again in r²SCAN moved their mean barriers by up to 0.7 eV, and the standard errors leave that out.", "A stack has a gap if r²SCAN gives it over 0.3 eV at its one k-point. The others are averaged in, and the mean is unsound if they are the majority.", "By our own rule, a cell is partly crystallised if its cations' strongest Bragg peak is over half a perfect crystal's. Glassy ones have 0.15 to 0.4 of it, and some lie between.", "The hybrid's gaps of these glasses can miss those of real films by about 2 eV either way. Silica's is 9.9 eV against a measured 8.9 (Afanas'ev and Stesmans, 2000)."], "this_stack": {"electron_barrier_ev": null, "hole_barrier_ev": null, "r2scan_gap_at_one_k_point_ev": 0.143}, "mean_of_all_stacks": {"electron_barrier_ev": null, "hole_barrier_ev": null, "percent_with_a_gap": 30.0}, "partly_crystallised": false, "strongest_bragg_peak_of_the_cations": 0.197, "mean_atom_of_the_channel_faces": {"bonds_to_insulator_anions": 1.938, "bonds_to_insulator_cations": 0.062, "bonds_along_the_face": 0.0, "share_with_under_four_bonds": 0.188}, "largest_force_left_ev_angstrom": 0.039, "quench_ps": 13.8, "structure_from_learned_potential": {"lattice_angstrom": [[11.229, 0.0, 0.0], [0.0, 11.229, 0.0], [0.0, 0.0, 33.586]], "sites_fractional": [["Ge", 0.0358, 0.0056, 0.4176], ["Ge", 0.2239, 0.2357, 0.4097], ["Ge", 0.0217, 0.5137, 0.4127], ["Ge", 0.2372, 0.7272, 0.4275], ["Ge", 0.5181, 0.0135, 0.4132], ["Ge", 0.8169, 0.3102, 0.4157], ["Ge", 0.5292, 0.5003, 0.4238], ["Ge", 0.7257, 0.7288, 0.4176], ["Ge", 0.3865, 0.1381, 0.3742], ["Ge", 0.3764, 0.6137, 0.3829], ["Ge", 0.8815, 0.1214, 0.3806], ["Ge", 0.8803, 0.6327, 0.3755], ["Si", 0.1247, 0.3786, 0.3688], ["Si", 0.1473, 0.8707, 0.3773], ["Si", 0.6437, 0.3825, 0.3769], ["Si", 0.6281, 0.8739, 0.374], ["Si", 0.2588, 0.0029, 0.3357], ["Si", 0.2559, 0.502, 0.3346], ["Si", 0.7528, 0.0007, 0.3363], ["Si", 0.7555, 0.5063, 0.3345], ["Ge", 0.996, 0.2486, 0.3336], ["Ge", 0.0086, 0.7602, 0.3355], ["Ge", 0.5123, 0.263, 0.3347], ["Ge", 0.4963, 0.7457, 0.3369], ["Ge", 0.1264, 0.1236, 0.2925], ["Ge", 0.3736, 0.3764, 0.2925], ["Ge", 0.1264, 0.6236, 0.2925], ["Ge", 0.3736, 0.8764, 0.2925], ["Ge", 0.6264, 0.1236, 0.2925], ["Ge", 0.8736, 0.3764, 0.2925], ["Ge", 0.6264, 0.6236, 0.2925], ["Ge", 0.8736, 0.8764, 0.2925], ["Ge", 0.0014, 0.9986, 0.2498], ["Ge", 0.2486, 0.2514, 0.2498], ["Ge", 0.0014, 0.4986, 0.2498], ["Ge", 0.2486, 0.7514, 0.2498], ["Ge", 0.5014, 0.9986, 0.2498], ["Ge", 0.7486, 0.2514, 0.2498], ["Ge", 0.5014, 0.4986, 0.2498], ["Ge", 0.7486, 0.7514, 0.2498], ["Ge", 0.3736, 0.1236, 0.208], ["Ge", 0.3736, 0.6236, 0.208], ["Ge", 0.8736, 0.1236, 0.208], ["Ge", 0.8736, 0.6236, 0.208], ["Si", 0.1264, 0.3764, 0.208], ["Si", 0.1264, 0.8764, 0.208], ["Si", 0.6264, 0.3764, 0.208], ["Si", 0.6264, 0.8764, 0.208], ["Si", 0.2486, 0.9986, 0.1672], ["Si", 0.2486, 0.4986, 0.1672], ["Si", 0.7486, 0.9986, 0.1672], ["Si", 0.7486, 0.4986, 0.1672], ["Ge", 0.0014, 0.2514, 0.1672], ["Ge", 0.0014, 0.7514, 0.1672], ["Ge", 0.5014, 0.2514, 0.1672], ["Ge", 0.5014, 0.7514, 0.1672], ["Ge", 0.1264, 0.1236, 0.1254], ["Ge", 0.3736, 0.3764, 0.1254], ["Ge", 0.1264, 0.6236, 0.1254], ["Ge", 0.3736, 0.8764, 0.1254], ["Ge", 0.6264, 0.1236, 0.1254], ["Ge", 0.8736, 0.3764, 0.1254], ["Ge", 0.6264, 0.6236, 0.1254], ["Ge", 0.8736, 0.8764, 0.1254], ["Ge", 0.0034, 0.9982, 0.0822], ["Ge", 0.2508, 0.2487, 0.0812], ["Ge", 0.0101, 0.4943, 0.0831], ["Ge", 0.2529, 0.7485, 0.0807], ["Ge", 0.4967, 0.0019, 0.0808], ["Ge", 0.7509, 0.2468, 0.0832], ["Ge", 0.4986, 0.4999, 0.0843], ["Ge", 0.746, 0.7542, 0.0858], ["Ge", 0.3647, 0.1196, 0.0356], ["Ge", 0.3792, 0.6145, 0.0382], ["Ge", 0.8771, 0.1267, 0.0399], ["Ge", 0.8809, 0.6309, 0.0485], ["Si", 0.1378, 0.3802, 0.0383], ["Si", 0.1506, 0.8981, 0.0416], ["Si", 0.6236, 0.3753, 0.0467], ["Si", 0.6311, 0.8776, 0.0437], ["Si", 0.2319, 0.0608, 0.9797], ["Si", 0.2743, 0.4788, 0.9937], ["Si", 0.7776, 0.9714, 0.0053], ["Si", 0.7661, 0.4895, 0.015], ["Ge", 0.0137, 0.2504, 0.9983], ["Ge", 0.9962, 0.7795, 0.0137], ["Ge", 0.4835, 0.2769, 0.0018], ["Ge", 0.5187, 0.7463, 0.0008], ["Si", 0.9008, 0.3225, 0.5702], ["O", 0.357, 0.1554, 0.5699], ["O", 0.2148, 0.3024, 0.7503], ["O", 0.7875, 0.2371, 0.5663], ["O", 0.9718, 0.188, 0.8781], ["Si", 0.9204, 0.6445, 0.9027], ["O", 0.1462, 0.0525, 0.8939], ["O", 0.8289, 0.7054, 0.7178], ["Si", 0.5494, 0.678, 0.8307], ["Si", 0.9308, 0.1835, 0.7801], ["O", 0.6247, 0.6234, 0.4378], ["Si", 0.0017, 0.0468, 0.885], ["O", 0.6147, 0.6064, 0.7154], ["Si", 0.848, 0.4169, 0.9493], ["Si", 0.4766, 0.5642, 0.7197], ["O", 0.1095, 0.5368, 0.7993], ["O", 0.1454, 0.1131, 0.4307], ["O", 0.241, 0.2806, 0.5238], ["Si", 0.6397, 0.2519, 0.9208], ["O", 0.4465, 0.4925, 0.7617], ["O", 0.6311, 0.2757, 0.5081], ["O", 0.6706, 0.9015, 0.8979], ["O", 0.5565, 0.016, 0.6568], ["O", 0.7571, 0.7319, 0.5643], ["O", 0.1171, 0.4711, 0.4976], ["Si", 0.6891, 0.9416, 0.6609], ["Si", 0.0406, 0.3015, 0.897], ["O", 0.4057, 0.6935, 0.7255], ["O", 0.3023, 0.7771, 0.4738], ["Si", 0.2165, 0.2262, 0.7086], ["O", 0.4349, 0.9017, 0.919], ["O", 0.5749, 0.2093, 0.5837], ["O", 0.519, 0.7391, 0.8721], ["O", 0.728, 0.653, 0.6473], ["O", 0.5333, 0.8747, 0.4927], ["N", 0.7291, 0.5217, 0.9679], ["O", 0.5714, 0.3461, 0.891], ["O", 0.124, 0.3066, 0.6821], ["Si", 0.9608, 0.9399, 0.8056], ["O", 0.967, 0.9033, 0.7144], ["Si", 0.8998, 0.7212, 0.5525], ["O", 0.0563, 0.2181, 0.8013], ["O", 0.181, 0.2774, 0.9038], ["N", 0.2821, 0.1259, 0.7975], ["N", 0.1824, 0.0766, 0.7204], ["O", 0.7513, 0.4126, 0.8458], ["O", 0.7391, 0.0636, 0.6869], ["Si", 0.7823, 0.4199, 0.798], ["Si", 0.636, 0.4561, 0.8698], ["Si", 0.9867, 0.5354, 0.6105], ["N", 0.5864, 0.732, 0.95], ["O", 0.0555, 0.6777, 0.9157], ["O", 0.0496, 0.694, 0.7442], ["Si", 0.4126, 0.1568, 0.8241], ["O", 0.4141, 0.3335, 0.6222], ["Si", 0.3018, 0.1359, 0.5247], ["O", 0.2169, 0.931, 0.9572], ["Si", 0.0405, 0.1565, 0.5266], ["Si", 0.0873, 0.5567, 0.7513], ["O", 0.8192, 0.7141, 0.9283], ["O", 0.5586, 0.2272, 0.9589], ["Si", 0.5413, 0.017, 0.7698], ["N", 0.9299, 0.6758, 0.602], ["O", 0.9459, 0.8482, 0.535], ["O", 0.237, 0.3415, 0.4482], ["O", 0.9933, 0.9407, 0.8524], ["Si", 0.5536, 0.8243, 0.9095], ["O", 0.3446, 0.9946, 0.5106], ["N", 0.8928, 0.8079, 0.789], ["O", 0.99, 0.9232, 0.4596], ["O", 0.5718, 0.2583, 0.677], ["N", 0.7756, 0.8847, 0.6268], ["Si", 0.3902, 0.8961, 0.4807], ["O", 0.4141, 0.1945, 0.4923], ["O", 0.7142, 0.0141, 0.9646], ["Si", 0.1939, 0.2518, 0.794], ["O", 0.658, 0.0559, 0.5311], ["Si", 0.1892, 0.6204, 0.9154], ["O", 0.2809, 0.729, 0.9218], ["O", 0.8414, 0.5522, 0.7917], ["O", 0.6519, 0.4048, 0.7774], ["O", 0.1152, 0.6261, 0.4363], ["O", 0.8528, 0.303, 0.7847], ["O", 0.0349, 0.4096, 0.8646], ["O", 0.3485, 0.2422, 0.6909], ["Si", 0.0387, 0.0222, 0.7302], ["O", 0.882, 0.8758, 0.9957], ["O", 0.8887, 0.0091, 0.9139], ["O", 0.9543, 0.1409, 0.7344], ["O", 0.6853, 0.7012, 0.8181], ["N", 0.9034, 0.4225, 0.4356], ["O", 0.0127, 0.2307, 0.5674], ["O", 0.0777, 0.5177, 0.5728], ["Si", 0.7895, 0.7432, 0.6134], ["Si", 0.9086, 0.9386, 0.5], ["Si", 0.4427, 0.2665, 0.5803], ["O", 0.4608, 0.2964, 0.8116], ["Si", 0.2282, 0.0114, 0.7672], ["O", 0.3835, 0.8234, 0.9893], ["O", 0.6509, 0.8327, 0.6923], ["O", 0.3786, 0.385, 0.982], ["Si", 0.1469, 0.4673, 0.84], ["O", 0.95, 0.6314, 0.5184], ["O", 0.1915, 0.5236, 0.7183], ["O", 0.5405, 0.8788, 0.7581], ["O", 0.5564, 0.1061, 0.7338], ["O", 0.212, 0.5545, 0.8727], ["Si", 0.0152, 0.507, 0.529], ["O", 0.9021, 0.5071, 0.916], ["O", 0.7656, 0.3135, 0.9309], ["O", 0.363, 0.1604, 0.8703], ["O", 0.49, 0.4184, 0.4664], ["N", 0.5158, 0.0556, 0.8149], ["Si", 0.7043, 0.6996, 0.6923], ["O", 0.054, 0.5204, 0.6532], ["O", 0.2296, 0.3561, 0.8257], ["O", 0.1607, 0.0804, 0.5291], ["O", 0.8757, 0.3975, 0.9984], ["O", 0.9253, 0.0724, 0.5161], ["O", 0.9949, 0.4611, 0.7298], ["Si", 0.3268, 0.8454, 0.9457], ["O", 0.8767, 0.0624, 0.801], ["Si", 0.5172, 0.4152, 0.7934], ["O", 0.1034, 0.1255, 0.9817], ["O", 0.3157, 0.8936, 0.7639], ["O", 0.2077, 0.5317, 0.9539], ["O", 0.6628, 0.5705, 0.896], ["Si", 0.1614, 0.3356, 0.4897], ["O", 0.6168, 0.0566, 0.4519], ["Si", 0.4458, 0.3279, 0.6686], ["O", 0.9017, 0.4134, 0.6084], ["Si", 0.6045, 0.1205, 0.6867], ["Si", 0.4911, 0.3148, 0.501], ["Si", 0.6655, 0.1931, 0.5468], ["O", 0.4464, 0.4654, 0.686], ["O", 0.3102, 0.1307, 0.9452], ["O", 0.4513, 0.3663, 0.5447], ["Si", 0.9341, 0.7793, 0.7387], ["O", 0.5394, 0.5174, 0.8347], ["O", 0.0444, 0.2492, 0.4885], ["Si", 0.8305, 0.6852, 0.8133], ["Si", 0.4221, 0.7938, 0.76], ["Si", 0.7436, 0.0129, 0.9171], ["O", 0.9083, 0.4104, 0.5318], ["O", 0.3951, 0.9371, 0.4336], ["Si", 0.6409, 0.9738, 0.4921], ["N", 0.0839, 0.9687, 0.777], ["O", 0.8965, 0.6698, 0.8562], ["O", 0.7708, 0.9094, 0.4859], ["O", 0.6784, 0.1298, 0.8989], ["Si", 0.6982, 0.6361, 0.9383], ["Si", 0.2533, 0.152, 0.9014], ["O", 0.4462, 0.7145, 0.8004], ["O", 0.9853, 0.324, 0.9433], ["Si", 0.0909, 0.4453, 0.6918]]}, "structure_after_r2scan": {"lattice_angstrom": [[11.229, 0.0, 0.0], [0.0, 11.229, 0.0], [0.0, 0.0, 33.586]], "sites_fractional": [["Ge", 0.0276, 0.004, 0.4154], ["Ge", 0.2198, 0.2291, 0.4089], ["Ge", 0.0205, 0.5036, 0.4134], ["Ge", 0.2279, 0.7261, 0.4247], ["Ge", 0.506, 0.006, 0.4121], ["Ge", 0.8033, 0.3038, 0.4178], ["Ge", 0.5203, 0.4956, 0.4214], ["Ge", 0.7155, 0.7153, 0.4108], ["Ge", 0.3839, 0.1367, 0.3739], ["Ge", 0.3694, 0.6108, 0.3828], ["Ge", 0.877, 0.1234, 0.3804], ["Ge", 0.8799, 0.6217, 0.3742], ["Si", 0.1228, 0.3719, 0.3684], ["Si", 0.1404, 0.8697, 0.3767], ["Si", 0.6395, 0.3778, 0.3771], ["Si", 0.6234, 0.8737, 0.3732], ["Si", 0.2556, 0.0007, 0.3353], ["Si", 0.252, 0.4988, 0.3341], ["Si", 0.752, 0.0004, 0.3358], ["Si", 0.7496, 0.5012, 0.3337], ["Ge", 0.993, 0.2457, 0.3327], ["Ge", 0.0056, 0.7577, 0.3347], ["Ge", 0.51, 0.2605, 0.334], ["Ge", 0.4928, 0.7411, 0.3363], ["Ge", 0.1264, 0.1236, 0.2925], ["Ge", 0.3736, 0.3764, 0.2925], ["Ge", 0.1264, 0.6236, 0.2925], ["Ge", 0.3736, 0.8764, 0.2925], ["Ge", 0.6264, 0.1236, 0.2925], ["Ge", 0.8736, 0.3764, 0.2925], ["Ge", 0.6264, 0.6236, 0.2925], ["Ge", 0.8736, 0.8764, 0.2925], ["Ge", 0.0014, 0.9986, 0.2498], ["Ge", 0.2486, 0.2514, 0.2498], ["Ge", 0.0014, 0.4986, 0.2498], ["Ge", 0.2486, 0.7514, 0.2498], ["Ge", 0.5014, 0.9986, 0.2498], ["Ge", 0.7486, 0.2514, 0.2498], ["Ge", 0.5014, 0.4986, 0.2498], ["Ge", 0.7486, 0.7514, 0.2498], ["Ge", 0.3736, 0.1236, 0.208], ["Ge", 0.3736, 0.6236, 0.208], ["Ge", 0.8736, 0.1236, 0.208], ["Ge", 0.8736, 0.6236, 0.208], ["Si", 0.1264, 0.3764, 0.208], ["Si", 0.1264, 0.8764, 0.208], ["Si", 0.6264, 0.3764, 0.208], ["Si", 0.6264, 0.8764, 0.208], ["Si", 0.2486, 0.9986, 0.1672], ["Si", 0.2486, 0.4986, 0.1672], ["Si", 0.7486, 0.9986, 0.1672], ["Si", 0.7486, 0.4986, 0.1672], ["Ge", 0.0014, 0.2514, 0.1672], ["Ge", 0.0014, 0.7514, 0.1672], ["Ge", 0.5014, 0.2514, 0.1672], ["Ge", 0.5014, 0.7514, 0.1672], ["Ge", 0.1264, 0.1236, 0.1254], ["Ge", 0.3736, 0.3764, 0.1254], ["Ge", 0.1264, 0.6236, 0.1254], ["Ge", 0.3736, 0.8764, 0.1254], ["Ge", 0.6264, 0.1236, 0.1254], ["Ge", 0.8736, 0.3764, 0.1254], ["Ge", 0.6264, 0.6236, 0.1254], ["Ge", 0.8736, 0.8764, 0.1254], ["Ge", 0.999, 0.001, 0.0818], ["Ge", 0.2484, 0.25, 0.0799], ["Ge", 0.0068, 0.4967, 0.0828], ["Ge", 0.2514, 0.7494, 0.081], ["Ge", 0.4937, 0.0026, 0.0799], ["Ge", 0.7483, 0.2486, 0.0829], ["Ge", 0.4964, 0.5007, 0.0839], ["Ge", 0.7442, 0.7555, 0.0854], ["Ge", 0.3609, 0.1204, 0.033], ["Ge", 0.3753, 0.615, 0.037], ["Ge", 0.8715, 0.1281, 0.0381], ["Ge", 0.8756, 0.6292, 0.0467], ["Si", 0.1332, 0.3834, 0.037], ["Si", 0.1525, 0.9014, 0.0413], ["Si", 0.6205, 0.3761, 0.0454], ["Si", 0.6268, 0.8768, 0.0422], ["Si", 0.2291, 0.0656, 0.9768], ["Si", 0.27, 0.4799, 0.9918], ["Si", 0.7725, 0.9713, 0.0036], ["Si", 0.7609, 0.4888, 0.0124], ["Ge", 0.0104, 0.2514, 0.9973], ["Ge", 0.9886, 0.7924, 0.0193], ["Ge", 0.4795, 0.2791, 0.0002], ["Ge", 0.5118, 0.7471, 0.9988], ["Si", 0.8755, 0.3136, 0.5668], ["O", 0.3309, 0.1543, 0.5669], ["O", 0.1967, 0.3019, 0.7464], ["O", 0.7633, 0.227, 0.5647], ["O", 0.9612, 0.187, 0.875], ["Si", 0.9101, 0.6413, 0.8992], ["O", 0.1355, 0.0517, 0.8912], ["O", 0.8144, 0.7044, 0.7135], ["Si", 0.5382, 0.6771, 0.8277], ["Si", 0.917, 0.1814, 0.7768], ["O", 0.6119, 0.6246, 0.4348], ["Si", 0.9914, 0.0458, 0.8819], ["O", 0.6003, 0.6058, 0.7126], ["Si", 0.8411, 0.4145, 0.9464], ["Si", 0.4626, 0.5631, 0.7166], ["O", 0.0984, 0.535, 0.7949], ["O", 0.1439, 0.1045, 0.4292], ["O", 0.2121, 0.2788, 0.5217], ["Si", 0.6309, 0.2506, 0.9184], ["O", 0.4329, 0.4918, 0.7587], ["O", 0.607, 0.2649, 0.506], ["O", 0.6606, 0.9001, 0.8953], ["O", 0.5404, 0.0136, 0.6525], ["O", 0.7321, 0.7304, 0.5605], ["O", 0.0801, 0.4634, 0.4908], ["Si", 0.6731, 0.9387, 0.6569], ["Si", 0.03, 0.3013, 0.8936], ["O", 0.3912, 0.6922, 0.7225], ["O", 0.286, 0.7739, 0.472], ["Si", 0.2007, 0.2251, 0.7049], ["O", 0.4261, 0.9001, 0.9168], ["O", 0.549, 0.2015, 0.581], ["O", 0.5088, 0.7383, 0.8693], ["O", 0.7071, 0.6503, 0.6436], ["O", 0.5147, 0.8681, 0.4908], ["N", 0.7226, 0.5206, 0.9654], ["O", 0.5629, 0.3429, 0.8879], ["O", 0.1097, 0.3048, 0.6776], ["Si", 0.9484, 0.9379, 0.8021], ["O", 0.9526, 0.9019, 0.7108], ["Si", 0.8725, 0.7136, 0.548], ["O", 0.0424, 0.2163, 0.798], ["O", 0.1703, 0.2772, 0.9], ["N", 0.2695, 0.1256, 0.793], ["N", 0.1675, 0.0757, 0.7167], ["O", 0.7398, 0.4135, 0.8421], ["O", 0.7234, 0.0618, 0.6823], ["Si", 0.7698, 0.4192, 0.7943], ["Si", 0.625, 0.4545, 0.8668], ["Si", 0.9634, 0.5286, 0.6057], ["N", 0.577, 0.7298, 0.9473], ["O", 0.0455, 0.672, 0.9125], ["O", 0.0346, 0.6914, 0.7399], ["Si", 0.4, 0.1559, 0.8199], ["O", 0.3933, 0.3312, 0.6195], ["Si", 0.278, 0.1337, 0.5215], ["O", 0.2113, 0.9344, 0.9555], ["Si", 0.017, 0.1492, 0.5223], ["Si", 0.0727, 0.5542, 0.7468], ["O", 0.8091, 0.7118, 0.9245], ["O", 0.5497, 0.2269, 0.9566], ["Si", 0.5286, 0.0163, 0.7662], ["N", 0.9052, 0.6673, 0.5969], ["O", 0.9269, 0.8372, 0.5303], ["O", 0.2166, 0.3399, 0.4464], ["O", 0.9835, 0.9409, 0.8487], ["Si", 0.5441, 0.8222, 0.9069], ["O", 0.3268, 0.994, 0.5076], ["N", 0.8797, 0.806, 0.7853], ["O", 0.9727, 0.9183, 0.4558], ["O", 0.5565, 0.2556, 0.6726], ["N", 0.7588, 0.8811, 0.6231], ["Si", 0.3728, 0.8927, 0.4788], ["O", 0.386, 0.1959, 0.4884], ["O", 0.709, 0.011, 0.9625], ["Si", 0.1799, 0.2505, 0.7902], ["O", 0.6394, 0.0458, 0.5298], ["Si", 0.1805, 0.6186, 0.9125], ["O", 0.2686, 0.7304, 0.9195], ["O", 0.8303, 0.551, 0.7877], ["O", 0.6389, 0.406, 0.774], ["O", 0.1043, 0.6277, 0.433], ["O", 0.8385, 0.3008, 0.781], ["O", 0.0238, 0.4085, 0.8607], ["O", 0.3342, 0.2413, 0.6884], ["Si", 0.0247, 0.0204, 0.7264], ["O", 0.8791, 0.8774, 0.9937], ["O", 0.8787, 0.0065, 0.9104], ["O", 0.9399, 0.1387, 0.731], ["O", 0.6742, 0.6986, 0.8151], ["N", 0.8733, 0.4414, 0.4281], ["O", 0.989, 0.2243, 0.5629], ["O", 0.049, 0.5093, 0.5664], ["Si", 0.7675, 0.7405, 0.6096], ["Si", 0.89, 0.9299, 0.496], ["Si", 0.419, 0.2632, 0.5778], ["O", 0.4477, 0.2962, 0.808], ["Si", 0.2147, 0.0102, 0.7634], ["O", 0.3756, 0.8218, 0.9868], ["O", 0.6345, 0.8315, 0.689], ["O", 0.3745, 0.3869, 0.9799], ["Si", 0.1357, 0.4667, 0.8361], ["O", 0.912, 0.6206, 0.5132], ["O", 0.175, 0.5224, 0.7129], ["O", 0.5269, 0.878, 0.7545], ["O", 0.5412, 0.1031, 0.7294], ["O", 0.2017, 0.5532, 0.8693], ["Si", 0.9807, 0.4984, 0.5237], ["O", 0.8901, 0.5039, 0.912], ["O", 0.7565, 0.3114, 0.929], ["O", 0.3496, 0.1587, 0.8659], ["O", 0.4752, 0.4149, 0.4638], ["N", 0.5052, 0.0568, 0.8111], ["Si", 0.6883, 0.6988, 0.6887], ["O", 0.035, 0.5137, 0.6477], ["O", 0.2171, 0.3549, 0.8217], ["O", 0.1386, 0.0751, 0.5244], ["O", 0.8698, 0.3969, 0.9956], ["O", 0.9033, 0.0635, 0.5125], ["O", 0.9793, 0.4592, 0.7253], ["Si", 0.3179, 0.8452, 0.9435], ["O", 0.8633, 0.0596, 0.7974], ["Si", 0.5045, 0.4148, 0.7902], ["O", 0.0994, 0.1283, 0.9797], ["O", 0.3019, 0.8918, 0.7606], ["O", 0.2043, 0.5313, 0.9513], ["O", 0.6505, 0.5675, 0.8935], ["Si", 0.1355, 0.3299, 0.4865], ["O", 0.5996, 0.0519, 0.4515], ["Si", 0.4305, 0.3262, 0.6656], ["O", 0.8789, 0.4063, 0.6043], ["Si", 0.5886, 0.1174, 0.6824], ["Si", 0.4698, 0.3108, 0.4983], ["Si", 0.6415, 0.1834, 0.5449], ["O", 0.4331, 0.4636, 0.683], ["O", 0.303, 0.1336, 0.9412], ["O", 0.4287, 0.3621, 0.5419], ["Si", 0.9195, 0.7776, 0.7348], ["O", 0.5273, 0.5164, 0.8318], ["O", 0.0209, 0.24, 0.4833], ["Si", 0.8195, 0.6829, 0.8099], ["Si", 0.4091, 0.7928, 0.7568], ["Si", 0.7341, 0.0107, 0.9148], ["O", 0.8776, 0.3982, 0.5273], ["O", 0.3804, 0.9312, 0.4314], ["Si", 0.6235, 0.9651, 0.4906], ["N", 0.0704, 0.9671, 0.7732], ["O", 0.8871, 0.6673, 0.8525], ["O", 0.7521, 0.9002, 0.482], ["O", 0.6689, 0.1278, 0.8968], ["Si", 0.689, 0.6337, 0.9354], ["Si", 0.2427, 0.1521, 0.8978], ["O", 0.4353, 0.7139, 0.7973], ["O", 0.9771, 0.3241, 0.94], ["Si", 0.0739, 0.443, 0.687]]}, "definitions": "The barrier for holes is the channel's valence edge less the insulator's, and that for electrons is the insulator's conduction edge less the channel's. By our own rule, the glass's valence edge passes over one filled level for every 20 anions, which in oxides usually puts it 0.2 to 0.7 eV under the highest, and with nitrogen can put it further. Its conduction edge passes over up to as many empty levels that are spread over fewer than ten atoms.", "notes_on_the_results": {"why_null": "Most of this design's stacks have no gap, so charge can cross their interfaces and pin the line-up. The mean barriers are left null, as are those of each stack with no gap."}, "run_times": ["r²SCAN and HSE06 on the channel's crystal in our DFT code (8 atoms): 227 s on 16 vCPUs (AMD EPYC).", "melt, quench and vibrations of the glass with PET-MAD, 6 runs (119 atoms): 1,652 to 2,579 s each on 4 vCPUs (AMD EPYC).", "r²SCAN relaxation of the glass in our DFT code, 6 runs (119 atoms): 101 to 241 s each on 16 vCPUs (AMD EPYC, Intel Xeon).", "levels of the glass in our DFT code, once with HSE06 and twice with dielectric-dependent PBE0, 6 runs (119 atoms): 208 to 285 s each on 16 vCPUs (AMD EPYC).", "melt and quench of the insulator on the channel with PET-MAD, 10 runs (243 atoms): 519 to 1,297 s each on 16 vCPUs (AMD EPYC, Intel Xeon).", "r²SCAN relaxation of the stack in our DFT code, 10 runs (243 atoms): 213 to 541 s each on 16 vCPUs (AMD EPYC, Intel Xeon)."]}